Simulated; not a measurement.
{"formula": "CaAg2Ge2", "space_group": "P4/nmm", "property": "plasma frequency and Fermi velocity", "method": {"name": "r²SCAN", "program": "The DFT code and BoltzTraP2 26.3.1", "known_error": "In our tests on 28 metals, its plasma frequencies missed the measured ones by 13% in the median and were mostly too high, most of all in the magnets Fe and FeSn, at 1.7 and 2.6 times the measured."}, "notes": ["BoltzTraP2 interpolated the bands from 654 irreducible k-points. The sums over the Fermi surface are at 300 K, without spin–orbit coupling. The plasma frequency is Drude's, unscreened. All electrons are taken to have one mean free path λ, which isn't calculated. Correlations that make electrons heavier are left out."], "caution": "The crystal's structure or ground state is in some doubt; see the notes after the results.", "structure": {"origin_choice": 2, "cell": {"a": 4.289, "c": 11.23}, "sites": [["Ca", "2c", 0.25, 0.25, 0.2416], ["Ag", "2a", 0.75, 0.25, 0], ["Ag", "2c", 0.25, 0.25, 0.6394], ["Ge", "2b", 0.75, 0.25, 0.5], ["Ge", "2c", 0.25, 0.25, 0.8624]], "relaxed_in": "r²SCAN", "starting_structure": "a guess, made by putting other elements into a structure that a learned potential had relaxed, and scaling its cell"}, "values": {"plasma_frequency_eV": 5.03, "rms_fermi_velocity_1e5_m_per_s": 7.31, "resistivity_times_mean_free_path_1e-16_ohm_m2": 14.9, "lowest_plasma_frequency_eV": 4.4, "highest_plasma_frequency_eV": 5.32, "resistivity_times_mean_free_path_along_best_axis_1e-16_ohm_m2": 13.2, "resistivity_times_mean_free_path_along_worst_axis_1e-16_ohm_m2": 20.2}, "ground_state": {"method": "r²SCAN", "program": "dft", "energy_above_hull_meV_per_atom": 112, "magnetic_order": "none"}, "notes_on_the_results": {"notes": ["The plasma frequency is 5.32 eV in the ab plane and 4.40 along c, with a root mean square of 5.03. On their own k-mesh, these sums have 0.38 states per eV and atom at the Fermi level.", "The resistivity times λ is 13.2 × 10⁻¹⁶ Ω m² in the ab plane and 20.2 along c, with a harmonic mean of 14.9.", "The remaining notes are on the crystal's structure and ground state.", "Another structure of this formula, a measured one (COD 7209366) in space group I4/mmm, lies 97 meV per atom below the crystal."]}, "run_times": {"this_property": ["r²SCAN single point with band energies (10 atoms, 256 k-points, bands at 50 k-points): 32 s on 4 vCPUs (Intel Xeon).", "r²SCAN single point with band energies, 6 runs (10 atoms, 256 k-points): from 7 s (bands at 105 k-points) to 34 s (bands at 320 k-points) on 16 vCPUs, summing to 1.9 min.", "BoltzTraP2, band interpolation and Boltzmann transport, 4 runs (10 atoms, 6 bands): from 5 s (50 irreducible k-points) to 9 s (654 irreducible k-points) on 4 vCPUs (Intel Xeon), summing to 27 s.", "Together these used 35 vCPU-minutes."]}}